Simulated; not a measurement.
{"formula": "TaCr2", "space_group": "Fd-3m", "property": "optical response and colour of a metal", "method": {"name": "r²SCAN", "program": "dft", "known_error": "In our tests on 21 metals, its reflectance near 633 nm missed the measured one by 4 percentage points in the median, but by 19 to 28 in copper, TiN and AuAl₂, and in an earlier test by 38 in VN."}, "notes": ["The spectrum is that of independent particles, without local fields or spin–orbit coupling. The free electrons' damping isn't calculated, but taken as 0.1 eV. The transitions between bands are smeared by 0.1 eV, and their lifetimes, which would smooth peaks and dips, are left out.", "A reflectance is a flat surface's at normal incidence, and the colour is that of its mirror reflection in daylight. They and ε are means over polarisations. The film is free-standing and has that mean ε, and the sunlight is AM1.5G. The sphere is far smaller than the wavelength, and a value for a range is a mean over photon energy.", "The lowest plasmon is taken as the first energy at which ε₁ rises through zero with an ε₂ under 2, or under 5 if that zero is sharp. The strongest peak of energy loss can lie far higher. Over 8 eV ε₁ often grazes zero, so the plasmon can be many eV wide, and another zero could have counted. Its energy hasn't been tested against measurement.", "The remaining notes are on the crystal's structure and ground state.", "r²SCAN puts the magnetic metals Cr, Fe and Co too low in energy beside many of their compounds, so one that has been made can seem unstable, most of all where that element is among its competing phases."], "values": {"unscreened_plasma_energy_of_free_electrons_eV": 4.21, "lowest_plasmon_eV": 10.28, "interband_onset_eV": null, "reflectance_percent": {"450 nm": 66, "550 nm": 65, "633 nm": 64, "650 nm": 64}, "permittivity_at_633_nm": {"ε1": 13, "ε2": 49}, "interband_ε2": {"0.5 eV": 52, "0.75 eV": 28, "1 eV": 22, "1.25 eV": 29, "1.5 eV": 33, "2 eV": 48, "3 eV": 20, "5 eV": 11}, "colour_CIELAB": {"L*": 85, "a*": -1, "b*": 0, "C*": 1}, "sunlight_absorbed_by_an_opaque_piece_percent": 39, "daylight_through_a_10_nm_film_percent": 8, "absorption_of_a_small_sphere_in_water_um2_per_um3": {"400 to 700 nm": 7.8, "700 to 1350 nm": 2.6}, "mean_interband_ε2_from_800_to_2500_nm": 30}, "structure": {"origin_choice": 2, "cell": {"a": 6.893}, "sites": [["Ta", "8a", 0.125, 0.125, 0.125], ["Cr", "16d", 0.5, 0.5, 0.5]], "relaxed_in": "r²SCAN", "starting_structure": "a calculated one from the Materials Project"}, "ground_state": {"method": "r²SCAN", "program": "dft", "energy_above_hull_meV_per_atom": 60, "magnetic_order": "none"}, "notes_on_the_results": {"notes": ["The mean ε₁ first rises through zero at 0.79 eV, but with an ε₂ of 30 that is too damped to count as a plasmon. The lowest zero that is sharp, or has little loss, is the plasmon at 10.28 eV.", "Up to 8 eV, the mean ε₂ of the transitions between bands has a local peak of 50 at 1.9 eV. It is already over 1 at 0.3 eV, the lowest energy that is looked at, so no onset is given. A clear window, in which it stays under 1 just above the plasmon, is looked for only where the plasmon lies under 5 eV.", "The absorption of a small sphere of it in water has no strong, clear peak between 0.5 and 5 eV, but rises to 44 μm² per μm³ by 5 eV. The sphere's plasmon needs ε₁ near −3.5 and a small ε₂."]}, "run_times": {"this_property": ["r²SCAN single point with independent-particle optics (6 atoms, 9×9×9 k-mesh, 57 empty bands): 2.0 min on 4 vCPUs (Intel Xeon)."]}}